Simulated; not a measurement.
{"material": "Ag(111) on SrF₂(111) (fluorite structure)", "family": "metal films on oxides and halides", "design": {"metal": "Ag(111)", "substrate": "SrF2(111)"}, "interface": "Ag(111) on SrF₂(111) (fluorite structure)", "metal_structure": "fcc", "model": "A clean film on a clean face, at 0 K. It is strained to a common cell with at least six of its atoms to a layer, and never to a smaller one or a multiple of that, even where the two lattices match, so it usually meets the face at many different sites. The work of adhesion is the work to part them, or twice the metal's surface energy if that is less. The contact angle follows from it by the Young–Dupré equation.", "method": "r²SCAN+rVV10 with PAW at 450 eV, in the DFT code. The learned potential PET-MAD searched for the face's reconstruction and the film's placing, and DFT relaxed the lowest that it found, with the ceramic's lower half held and the film's outer layers rigid. There is no dipole correction. Each material's crystal and surface energy, and an insulator's band edges, were calculated once beforehand, and aren't among this design's timed runs.", "check_against_measurements": {"summary": "The work of adhesion was compared with published wetting, mostly read at second hand (Harding 1970, Ogino 1973, Li 1992, Gladkikh 2015, and others). Nearly all is of liquid drops, whose works were divided by 0.78, the median ratio of the liquids' measured tensions to the calculated surface energies. On 46 pairs, changes were 0.73 J/m² off, against 0.84 for predicting none, but changes of substrate alone were no better than predicting none, and Fe, Co and Ni on silica came out about 1 J/m² too low. So the least change is supported only for a change of metal. A single contact angle, fitted to all pairs, does better, at 0.60. Pairs that reacted in the laboratory were left out, though some are allowed here, such as Ti on MgO. The angle was not scored, and the height and the barrier are unchecked. Three pairs that were found later, on Y₂O₃ and BaTiO₃, were missed by 0.4 to 0.6 J/m², and leave those figures nearly as they are. Only 16 of the listed crystals were compared, so the rest are unchecked, as are films of Sb, Bi and compounds.", "properties": {"work of adhesion": {"bar": "missed, with an error in a change of 0.73 J/m² where at most 0.45 was allowed, and 73% of signs right where 80% were needed", "least_change_taken_as_resolved": "0.8 J/m²"}}, "failed": {"a work of adhesion's change between two substrates": "an error in a change of 0.68 J/m², against a bar of 0.45 and 0.60 for predicting no change"}}, "known_limit": "The work to part is the strained film's, while the metal's surface energy is the unstrained one. The contact angle, the cap on the work of adhesion and any interface energy therefore mix the two, and may be biased where the strain changes the film's area by over 5%, as it does in this cell. The size of that bias wasn't calculated.", "work_of_adhesion_J_per_m2": 0.43, "work_to_part_J_per_m2": 0.43, "work_to_part_before_sides_relax_J_per_m2": 0.44, "work_to_part_by_PET_MAD_J_per_m2": 0.23, "given_back_as_sides_relax_J_per_m2": {"film": 0.01, "ceramic": 0.0}, "contact_angle_degrees": 131, "metal_surface_energy_J_per_m2": 1.24, "ceramic_surface_energy_mean_of_both_faces_J_per_m2": 0.53, "first_layer_above_highest_ceramic_atom_angstrom": 2.61, "first_layer_to_nearest_ceramic_atom": {"Ag–F": {"least_angstrom": 2.57, "mean_angstrom": 3.01, "film_atoms": 13, "film_atoms_near_the_least": 5, "near_means_within_angstrom": 0.35}, "Ag–Sr": {"least_angstrom": 3.51, "mean_angstrom": 3.76, "film_atoms": 13, "film_atoms_near_the_least": 8, "near_means_within_angstrom": 0.35}}, "in_the_top_angstrom_of_a_cell_of_the_bare_face": "1 F and 1 Sr", "area_angstrom2": 100.7, "film_principal_strains": [0.0377, 0.0377], "angle_as_laid_between_film_shortest_in_plane_bond_and_face_shortest_repeat_degrees": 5.2, "k_mesh": [3, 3, 1], "electron_barrier_with_HSE06_edges_eV": 3.48, "ceramic_HSE06_gap_on_its_mesh_eV": 9.11, "barrier_range_over_the_middle_atoms_eV": 0.06, "barrier_definition": "The bulk's HSE06 conduction edge, lined up on the electrostatic potential at the slab's middle atoms, less the slab's r²SCAN+rVV10 Fermi level. The range is the span of those atoms' line-ups. That span is between single sites of a thin, relaxed slab, and isn't the mean's error. In 173 test designs the innermost atoms alone moved the mean by at most about 0.25 eV.", "bulk_HSE06_and_r2SCAN_edges_seconds_on_16_CPUs": 8, "structure_relaxed_by_PET_MAD": {"cell_angstrom": [[-10.188, 3.529, 0.0], [-8.151, -7.059, 0.0], [0.0, 0.0, 28.92]], "elements": ["F", "F", "F", "F", "F", "F", "F", "Sr", "Sr", "Sr", "Sr", "Sr", "Sr", "Sr", "F", "F", "F", "F", "F", "F", "F", "F", "F", "F", "F", "F", "F", "F", "Sr", "Sr", "Sr", "Sr", "Sr", "Sr", "Sr", "F", "F", "F", "F", "F", "F", "F", "F", "F", "F", "F", "F", "F", "F", "Sr", "Sr", "Sr", "Sr", "Sr", "Sr", "Sr", "F", "F", "F", "F", "F", "F", "F", "Ag", "Ag", "Ag", "Ag", "Ag", "Ag", "Ag", "Ag", "Ag", "Ag", "Ag", "Ag", "Ag", "Ag", "Ag", "Ag", "Ag", "Ag", "Ag", "Ag", "Ag", "Ag", "Ag", "Ag", "Ag", "Ag", "Ag", "Ag", "Ag", "Ag", "Ag", "Ag", "Ag", "Ag", "Ag", "Ag", "Ag", "Ag", "Ag", "Ag", "Ag", "Ag", "Ag", "Ag", "Ag", "Ag", "Ag", "Ag", "Ag", "Ag", "Ag", "Ag"], "positions_angstrom": [[-10.182, -1.177, 5.5], [-8.144, 2.352, 5.5], [-6.106, -1.177, 5.5], [-12.219, -4.706, 5.5], [-2.031, -1.177, 5.5], [-8.144, -4.706, 5.5], [-14.257, -1.177, 5.5], [-12.222, -2.353, 6.324], [-10.184, 1.176, 6.324], [-8.146, -2.353, 6.324], [-6.109, 1.176, 6.324], [-4.071, -2.353, 6.324], [-10.184, -5.882, 6.324], [-16.297, -2.353, 6.324], [-14.258, -3.529, 7.172], [-12.22, 0.001, 7.172], [-10.183, -3.529, 7.172], [-8.145, 0.001, 7.172], [-6.108, -3.529, 7.172], [-4.07, 0.001, 7.172], [-18.333, -3.529, 7.172], [-12.224, -2.354, 8.812], [-10.187, 1.176, 8.812], [-8.149, -2.354, 8.812], [-6.111, 1.176, 8.812], [-4.074, -2.354, 8.812], [-10.187, -5.883, 8.812], [-16.3, -2.354, 8.812], [-14.264, -3.529, 9.662], [-12.226, -0.0, 9.662], [-10.188, -3.529, 9.662], [-8.151, -0.0, 9.662], [-6.113, -3.529, 9.662], [-4.075, -0.0, 9.662], [0.0, 0.0, 9.662], [-10.186, -1.176, 10.546], [-8.148, 2.351, 10.536], [-6.11, -1.174, 10.554], [-12.225, -4.708, 10.548], [-2.042, -1.176, 10.544], [-8.15, -4.701, 10.537], [-14.261, -1.174, 10.543], [-14.258, -3.522, 12.187], [-12.214, -0.004, 12.192], [-10.197, -3.527, 12.192], [-8.154, -0.01, 12.197], [-6.106, -3.528, 12.194], [-4.08, 0.008, 12.209], [-10.19, 3.53, 12.174], [-10.188, -1.181, 13.016], [-8.154, 2.353, 12.992], [-6.112, -1.177, 13.03], [-12.232, -4.7, 13.019], [-2.038, -1.171, 13.008], [-8.15, -4.705, 12.995], [-14.257, -1.173, 13.009], [-12.231, -2.354, 13.911], [-10.187, 1.201, 13.883], [-8.151, -2.377, 13.889], [-6.144, 1.198, 13.885], [-4.056, -2.359, 13.882], [-10.159, -5.878, 13.881], [-16.309, -2.366, 13.864], [-27.228, -4.297, 16.49], [-24.262, -4.574, 16.57], [-21.322, -4.864, 16.497], [-28.501, -1.613, 16.389], [-25.476, -1.884, 16.435], [-28.968, -6.747, 16.462], [-25.993, -6.978, 16.443], [-23.026, -7.269, 16.488], [-30.243, -4.038, 16.468], [-22.537, -2.158, 16.519], [-27.739, -9.477, 16.395], [-34.919, -6.192, 16.377], [-31.932, -6.485, 16.448], [-28.663, -3.3, 18.755], [-25.692, -3.558, 18.79], [-22.682, -3.856, 18.809], [-19.698, -4.126, 18.726], [-26.935, -0.86, 18.694], [-30.379, -5.759, 18.769], [-27.407, -6.028, 18.77], [-24.44, -6.321, 18.79], [-31.632, -3.053, 18.783], [-32.109, -8.187, 18.769], [-29.102, -8.47, 18.763], [-26.15, -8.753, 18.701], [-33.369, -5.498, 18.738], [-30.068, -2.319, 21.067], [-27.09, -2.59, 21.067], [-24.112, -2.862, 21.067], [-21.134, -3.133, 21.067], [-18.156, -3.405, 21.067], [-31.792, -4.762, 21.067], [-28.814, -5.034, 21.067], [-25.836, -5.305, 21.067], [-22.858, -5.576, 21.067], [-33.517, -7.205, 21.067], [-30.538, -7.477, 21.067], [-27.56, -7.748, 21.067], [-24.582, -8.02, 21.067], [-27.247, -4.31, 23.42], [-24.269, -4.581, 23.42], [-21.291, -4.852, 23.42], [-28.501, -1.595, 23.42], [-25.523, -1.866, 23.42], [-28.971, -6.753, 23.42], [-25.993, -7.024, 23.42], [-23.015, -7.296, 23.42], [-30.225, -4.038, 23.42], [-22.545, -2.138, 23.42], [-27.717, -9.468, 23.42], [-34.927, -6.21, 23.42], [-31.949, -6.481, 23.42]]}, "structure_relaxed_by_DFT": {"cell_angstrom": [[-10.188, 3.529, 0.0], [-8.151, -7.059, 0.0], [0.0, 0.0, 28.92]], "elements": ["F", "F", "F", "F", "F", "F", "F", "Sr", "Sr", "Sr", "Sr", "Sr", "Sr", "Sr", "F", "F", "F", "F", "F", "F", "F", "F", "F", "F", "F", "F", "F", "F", "Sr", "Sr", "Sr", "Sr", "Sr", "Sr", "Sr", "F", "F", "F", "F", "F", "F", "F", "F", "F", "F", "F", "F", "F", "F", "Sr", "Sr", "Sr", "Sr", "Sr", "Sr", "Sr", "F", "F", "F", "F", "F", "F", "F", "Ag", "Ag", "Ag", "Ag", "Ag", "Ag", "Ag", "Ag", "Ag", "Ag", "Ag", "Ag", "Ag", "Ag", "Ag", "Ag", "Ag", "Ag", "Ag", "Ag", "Ag", "Ag", "Ag", "Ag", "Ag", "Ag", "Ag", "Ag", "Ag", "Ag", "Ag", "Ag", "Ag", "Ag", "Ag", "Ag", "Ag", "Ag", "Ag", "Ag", "Ag", "Ag", "Ag", "Ag", "Ag", "Ag", "Ag", "Ag", "Ag", "Ag", "Ag", "Ag"], "positions_angstrom": [[-10.182, -1.177, 5.5], [-8.144, 2.352, 5.5], [-6.106, -1.177, 5.5], [-12.219, -4.706, 5.5], [-2.031, -1.177, 5.5], [-8.144, -4.706, 5.5], [-14.257, -1.177, 5.5], [-12.222, -2.353, 6.324], [-10.184, 1.176, 6.324], [-8.146, -2.353, 6.324], [-6.109, 1.176, 6.324], [-4.071, -2.353, 6.324], [-10.184, -5.882, 6.324], [-16.297, -2.353, 6.324], [-14.258, -3.529, 7.172], [-12.22, 0.001, 7.172], [-10.183, -3.529, 7.172], [-8.145, 0.001, 7.172], [-6.108, -3.529, 7.172], [-4.07, 0.001, 7.172], [-18.333, -3.529, 7.172], [-12.224, -2.354, 8.812], [-10.187, 1.176, 8.812], [-8.149, -2.354, 8.812], [-6.111, 1.176, 8.812], [-4.074, -2.354, 8.812], [-10.187, -5.883, 8.812], [-16.3, -2.354, 8.812], [-14.264, -3.529, 9.662], [-12.226, 0.0, 9.662], [-10.188, -3.529, 9.662], [-8.151, 0.0, 9.662], [-6.113, -3.529, 9.662], [-4.075, 0.0, 9.662], [0.0, 0.0, 9.662], [-10.188, -1.178, 10.518], [-8.15, 2.351, 10.51], [-6.112, -1.176, 10.52], [-12.226, -4.706, 10.518], [-2.039, -1.177, 10.514], [-8.151, -4.705, 10.511], [-14.261, -1.175, 10.515], [-14.267, -3.526, 12.154], [-12.215, 0.0, 12.158], [-10.19, -3.532, 12.158], [-8.159, -0.003, 12.158], [-6.11, -3.537, 12.156], [-4.073, 0.008, 12.161], [-10.188, 3.53, 12.149], [-10.188, -1.18, 13.007], [-8.151, 2.35, 12.988], [-6.113, -1.178, 13.006], [-12.229, -4.704, 13.006], [-2.039, -1.175, 12.996], [-8.149, -4.704, 12.99], [-14.257, -1.175, 13.0], [-12.23, -2.356, 13.804], [-10.188, 1.198, 13.819], [-8.147, -2.366, 13.804], [-6.129, 1.186, 13.8], [-4.068, -2.356, 13.79], [-10.165, -5.882, 13.817], [-16.31, -2.365, 13.813], [-27.236, -4.305, 16.456], [-24.264, -4.578, 16.511], [-21.312, -4.866, 16.458], [-28.502, -1.612, 16.363], [-25.492, -1.879, 16.416], [-28.972, -6.749, 16.444], [-25.997, -6.996, 16.418], [-23.023, -7.279, 16.452], [-30.234, -4.042, 16.447], [-22.543, -2.152, 16.477], [-27.738, -9.473, 16.369], [-34.921, -6.2, 16.348], [-31.938, -6.483, 16.427], [-28.66, -3.301, 18.696], [-25.688, -3.567, 18.718], [-22.688, -3.858, 18.731], [-19.704, -4.128, 18.67], [-26.938, -0.86, 18.65], [-30.382, -5.76, 18.71], [-27.406, -6.029, 18.708], [-24.438, -6.315, 18.718], [-31.636, -3.052, 18.715], [-32.108, -8.191, 18.706], [-29.109, -8.475, 18.7], [-26.152, -8.754, 18.653], [-33.372, -5.497, 18.682], [-30.068, -2.318, 20.967], [-27.09, -2.59, 20.967], [-24.111, -2.861, 20.967], [-21.133, -3.133, 20.967], [-18.155, -3.404, 20.967], [-31.792, -4.762, 20.967], [-28.814, -5.033, 20.967], [-25.836, -5.305, 20.967], [-22.858, -5.576, 20.967], [-33.516, -7.205, 20.967], [-30.538, -7.476, 20.967], [-27.56, -7.748, 20.967], [-24.582, -8.02, 20.967], [-27.246, -4.309, 23.32], [-24.268, -4.581, 23.32], [-21.29, -4.852, 23.32], [-28.5, -1.594, 23.32], [-25.522, -1.866, 23.32], [-28.97, -6.752, 23.32], [-25.992, -7.024, 23.32], [-23.014, -7.296, 23.32], [-30.224, -4.038, 23.32], [-22.544, -2.137, 23.32], [-27.716, -9.467, 23.32], [-34.927, -6.21, 23.32], [-31.948, -6.481, 23.32]]}, "run_times": ["search of a film's placings with PET-MAD (115 atoms): 40 s on 16 vCPUs (Intel Xeon).", "r²SCAN+rVV10 relaxation of a slab, 5 runs (52 to 115 atoms): 49 to 426 s each on 16 vCPUs (Intel Xeon).", "r²SCAN+rVV10 levels of a slab (115 atoms): 99 s on 16 vCPUs (AMD EPYC)."]}